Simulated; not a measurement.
{"formula": "SrCa2O3", "space_group": "P-3m1", "property": "point defect", "of": {"defect": "interstitial H"}, "method": {"name": "HSE06 supercell at one k-point, with the atoms held where r²SCAN left them after a search in PBEsol, and corrected for its size", "program": "VASP 6.6.1, with our DFT code for the band gap and the permittivities, and pydefect 0.10.1 for the correction", "known_error": "Hydrogen's levels were 0.09 eV from measured ones on average in eight semiconductors, though in wide gaps it came out deep where a shallow state is also seen."}, "notes": ["Charges from +1 to −1 were calculated, in a supercell of 54 atoms whose images lie 10.4 Å apart. There, at one mean-value k-point, away from Γ, VASP relaxed twelve defect structures with PBEsol, and then, with r²SCAN, the best at each charge that the defect held. A relaxation stops, often at its first step in the second functional, once it is predicted to gain under 4 meV more in the first or 8 meV in the second, and that gain is counted. One that runs out of steps may have up to 50 meV left. The size correction (after Kumagai and Oba) uses a static permittivity of 15.2 to 15.3 by axis.", "Only its likeliest places were calculated, so a lower one may have been missed. Only the nearest neighbours are listed, so longer bonds may be left out.", "The remaining notes are on the crystal's structure and ground state.", "The gap in r²SCAN is typically 20 to 30% too narrow, by our tests."], "caution": "Some of these results are doubtful; see the notes after them.", "structure": {"cell": {"a": 3.474, "c": 8.536}, "sites": [["Sr", "1a", 0, 0, 0], ["Ca", "2d", "1/3", "2/3", 0.3401], ["O", "1b", 0, 0, 0.5], ["O", "2d", "1/3", "2/3", 0.8198]], "relaxed_in": "r²SCAN", "starting_structure": "a calculated one from the Open Quantum Materials Database"}, "values": {"host_band_gap_eV": 5.0, "stable_charges": [1, -1], "transition_levels": [{"charges": "+1/-1", "above_valence_band_eV": 3.55, "below_conduction_band_eV": 1.45}]}, "ground_state": {"method": "r²SCAN", "program": "our DFT code", "energy_above_hull_meV_per_atom": 25, "magnetic_order": "none"}, "notes_on_the_results": {"notes": ["VASP then ran HSE06 on four of the defect's structures and on the perfect cell, with the atoms held. Those are the states that were stable in r²SCAN or might become so, and the hybrid hasn't tested any other charge. The valence-band top is the perfect cell's highest level, moved by r²SCAN's step from its k-point to the true top, and the gap of 5.0 eV is HSE06's by our DFT code.", "As the Fermi level rises through the gap, the defect's charge goes from +1 to −1. (+1/−1) lies 3.55 eV above the valence-band top and 1.45 eV below the conduction-band bottom. It takes more than one electron at once (negative U), and there the charge 0 lies 1.33 eV higher.", "Counting from the valence-band top, the study from r²SCAN's energies, in the same gap, has (+1/−1) at 3.45 eV.", "At a charge of +1, it has 1 O at 0.95 Å. At a charge of −1, it has 1 Ca at 2.05 Å, 3 Sr at 2.12 Å and 3 O at 2.36 Å.", "HSE06 often makes so wide a gap too narrow, by a few tenths of an eV or, in the widest, by over 2 eV, so levels may lie further from one edge or both than is given, and one just inside the true gap may be missed."]}, "run_times": {"this_property": ["Our DFT code, r²SCAN single point (6 atoms, 144 k-points): 4 s on 4 vCPUs (AMD EPYC).", "Our DFT code, HSE06 single point with band energies (6 atoms, 81 k-points, bands at 1 k-point): 15 s on 16 vCPUs (AMD EPYC).", "Our DFT code, r²SCAN single point with band energies (6 atoms, 243 k-points, bands at 4 k-points): 5 s on 4 vCPUs (AMD EPYC).", "Our DFT code, r²SCAN DFPT Γ-point phonons, permittivity and Born charges with their ground state (6 atoms, 144 k-points, further k-points of its own for the field's response): 31 s on 4 vCPUs (AMD EPYC).", "pydefect, finite-size charge corrections, 18 runs: 2 s each on 4 vCPUs (AMD EPYC), summing to 36 s.", "Its runs, timed or not, include those on the perfect crystal, and the semilocal search for the defect's structures."]}}